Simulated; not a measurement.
{"formula": "AlN", "space_group": "P6_3mc", "property": "point defect", "of": {"defect": "Ga on Al's site"}, "method": {"name": "r²SCAN supercell at one k-point, searched from several starting structures in PBEsol, corrected for its size, and set against HSE06's band edges, with the energies of the states that are stable or nearly so from a larger supercell of 156 atoms", "program": "VASP 6.6.1, with our DFT code for the band edges and the permittivity, and pydefect 0.10.1 for the correction", "known_error": "This sort of defect wasn't checked systematically, but donors' levels deeper than 0.1 eV were 0.4 eV from measured ones on average, and anion vacancies' 0.6 eV; formation energies were 0.5 eV off for Schottky and Frenkel pairs, nearly all in halides, and a like calculation of neutral oxygen vacancies was 0.8 eV off; those tests had no larger supercell."}, "notes": ["Charges from +2 to −4 were calculated, in a supercell of 64 atoms whose images lie 9.6 Å apart. There, at one mean-value k-point, away from Γ, VASP relaxed 26 defect structures with PBEsol, and then, with r²SCAN, the best at each charge that the defect held. A relaxation stops, often at its first step in the second functional, once it is predicted to gain under 4 meV more in the first or 8 meV in the second, and that gain is counted. One that runs out of steps may have up to 50 meV left. The size correction (after Kumagai and Oba) uses a static permittivity of 7.7 to 9.1 by axis.", "N₂ is taken as no richer than at 1000 K and 1 bar, and all else is at 0 K.", "An electron that might trap itself beside it wasn't sought. Only the nearest neighbours are listed, so longer bonds may be left out. HSE06 often makes so wide a gap too narrow, by a few tenths of an eV or, in the widest, by over 2 eV, so levels may lie further from one edge or both than is given, and one just inside the true gap may be missed. The edges' error also passes into the formation energies of charged states, and of those with a shallow or localised carrier.", "The remaining notes are on the crystal's structure and ground state.", "The gap in r²SCAN is typically 20 to 30% too narrow, by our tests."], "caution": "Some of these results are doubtful; see the notes after them.", "structure": {"cell": {"a": 3.107, "c": 4.979}, "sites": [["Al", "2b", "1/3", "2/3", 0], ["N", "2b", "1/3", "2/3", 0.3816]], "relaxed_in": "r²SCAN", "starting_structure": "a measured one from the Crystallography Open Database"}, "values": {"host_band_gap_eV": 5.6, "stable_charges": [0], "transition_levels": [], "formation_energy_with_fermi_level_at_valence_band_top_eV": {"0": 0.1, "-2": 12.16}, "formation_energy_with_fermi_level_in_mid_gap_eV": 0.1, "growth_for_these_energies": {"favours_the_defect": "most", "chemical_potentials_from_elements_at_0_K_eV": {"Ga": -0.28, "Al": -2.23}, "in_equilibrium_with": ["solid GaN from the Materials Project"]}}, "ground_state": {"method": "r²SCAN", "program": "our DFT code", "energy_above_hull_meV_per_atom": 0, "magnetic_order": "none"}, "notes_on_the_results": {"notes": ["Aligned by the mean electrostatic potential, HSE06's valence-band top lies 0.67 eV below r²SCAN's, and its conduction-band bottom 0.02 eV above r²SCAN's, whose gap is 4.91 eV with the supercell's settings. Unless it is said below, a deep level stays put while those edges move, so its depth changes by that edge's shift.", "With r²SCAN, VASP also relaxed the states that are stable or nearly so in a larger supercell, of 156 atoms whose images lie 12.3 Å apart, and corrected them likewise. That changed their energies by −0.01 eV at 0. The results include those changes, while the structures and any other state's energy are the first cell's. Counting from the valence-band top, the first cell alone gave no level in the gap.", "The defect is neutral at every Fermi level, with no level in the gap. No negative state was found to be stable in the gap (though the crossing (0/−2) lies only 0.43 eV inside the conduction band).", "At a charge of 0, it has 4 N at 1.96 Å, where Al had 4 N at 1.89 Å.", "With the Fermi level at the valence-band top, the formation energy is 2.58 eV at a charge of +2, 19.08 eV at −3 and 25.76 eV at −4. By these runs those charges are never stable, and in a larger cell the defect may not keep them.", "The remaining notes are on the crystal's structure and ground state.", "Only estimates put some other structures of this formula higher, so one may still be lower. They rest partly on a stored DFT result in our DFT code's r²SCAN, and partly on structures that a learned potential relaxed, and DFT didn't."]}, "run_times": {"this_property": ["Our DFT code, r²SCAN single point (4 atoms, 320 k-points): 4 s on 4 vCPUs (AMD EPYC).", "Our DFT code, HSE06 single point (4 atoms, 144 k-points): 3 s on 16 vCPUs (AMD EPYC).", "Our DFT code, r²SCAN single point with band energies (4 atoms, 600 k-points, bands at 4 k-points): 4 s on 4 vCPUs (AMD EPYC).", "Our DFT code, r²SCAN DFPT Γ-point phonons, permittivity and Born charges with their ground state (4 atoms, 320 k-points, 320-point k-mesh for the density and further k-points of its own for the field's response): 8 s on 4 vCPUs (Intel Xeon).", "pydefect, finite-size charge corrections, 32 runs: 2 to 3 s each on 4 vCPUs, summing to 65 s.", "Its runs, timed or not, include those on the perfect crystal, and any on an element, but not those behind its hull of competing phases."]}}